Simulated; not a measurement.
{"formula": "TiVCu4Zn2", "space_group": "P4/mmm", "property": "magnetocrystalline anisotropy and orbital moments", "method": {"name": "r²SCAN with spin–orbit coupling, in the projected form, by second variation, summed by tetrahedra", "program": "dft", "known_error": "On 20 ferromagnetic metals in our tests, given their measured structures and orders, it had the measured easy direction for 16 and the anisotropy constant within a factor of two for 10, but another order can reverse its sign. r²SCAN has no unique form for spins that can tilt. On 60 random magnets with small cells, in the DFT code but with smearing, older PAW data and coarser k-meshes, the spin–orbit part in its multicollinear form, which we trust less, differed from the projected form's by a median of 21%, and had the other sign for 6. In the projected form, second variation came within 10% of self-consistent runs for 56 of the 58 of those that had both."}, "notes": ["In the calculated order, spins are opposed in half of the V–V pairs at 4.18 Å and in all at 5.89 Å. The real crystal's pattern can be another.", "The anisotropy is for 0 K, and includes the dipolar energy. We haven't tested the orbital moments against measurements.", "The remaining notes are on the crystal's structure and ground state.", "r²SCAN can give a metal moments that are too large, or that the real one lacks, and can choose the wrong order."], "caution": "Some of these results are doubtful; see the notes after them.", "values": {"anisotropy_constant_MJ_per_m3": 0.012, "anisotropy_energy_meV_per_magnetic_atom": 0.0075, "easy_axis": "c", "hard_axis": "a", "direction_is_clear_of_the_k_point_error": true, "orbital_moments_μB": {"spins along c": {"V": -0.02}, "spins along b": {"V": -0.02}}}, "structure": {"cell": {"a": 4.179, "c": 5.89}, "sites": [["Ti", "1a", 0, 0, 0], ["V", "1d", 0.5, 0.5, 0.5], ["Cu", "4i", 0, 0.5, 0.253], ["Zn", "1b", 0, 0, 0.5], ["Zn", "1c", 0.5, 0.5, 0]], "relaxed_in": "r²SCAN", "starting_structure": "a calculated one from the Open Quantum Materials Database"}, "ground_state": {"method": "r²SCAN", "program": "dft", "energy_above_hull_meV_per_atom": 54, "magnetic_order": "antiferromagnetic"}, "notes_on_the_results": {"notes": ["Spin–orbit coupling is added to the collinear state by second variation. In r²SCAN the spin moments within atomic spheres are V ±1.61 μB.", "The easiest direction is c. Spins along b cost 0.0075 meV per magnetic atom more, and along a, the hardest, 0.0227. The barrier between the first two is K = 0.0117 MJ/m³, to within about 0.0022 from the k-points and how they are summed. The order has less symmetry than the crystal, and this is for the domain whose spins are reversed by the shortest step along b and kept by that along a.", "In meV per magnetic atom, the energy along b less that along c is made of +0.0030 from spin–orbit coupling in second variation with smearing, −0.0006 from removing the smearing and +0.0051 from the dipolar fields between the atoms (without a sample's shape). Half the change in each element's spin–orbit energy is Ti −0.0105, V +0.0125, Cu +0.0021, Zn −0.0012. That splits what two elements cause together equally between them, and would add up to the first part if second order were exact.", "Orbital moments are means over a site's atoms, projected on orthogonalised (Löwdin) atomic orbitals, in second variation, and positive where parallel to the atom's spin.", "The elements' parts nearly cancel, so second variation may be far off a self-consistent result.", "The dipolar part is summed over the spin density of the run without spin–orbit coupling. It leaves out each atom's field on itself, taking an atom to be all the points that lie nearest to it. With touching spheres as the atoms, it would be +0.0047 meV per magnetic atom, in place of +0.0051.", "In its projected form, r²SCAN sees the spin density only along the direction that is being tested, so a tilt of the spins away from that direction has no exchange field.", "The finest k-mesh has 1,800 points. The directions' energies are summed on it by tetrahedra, which have no smearing but converge more slowly with the k-mesh. The density, the spin and orbital moments and the elements' shares have a Gaussian smearing of 0.1 eV. The PAW data and the cutoff, of 495 eV, are the defaults of the DFT code."]}, "run_times": {"this_property": ["r²SCAN single point (16 atoms, 225 k-points, spin-polarised): 42 s on 8 vCPUs (Intel Xeon).", "NumPy and SciPy, dipolar sum over the spin density: 10 s on 8 vCPUs (Intel Xeon).", "r²SCAN single point with force-theorem magnetic anisotropy, continued from the converged state (16 atoms, 225 k-points, 1,800-point k-mesh for the non-self-consistent bands, spin-polarised): 8.3 min on 8 vCPUs (Intel Xeon).", "Together these used 73 vCPU-minutes."]}}